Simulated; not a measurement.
{"formula": "Pb2ZrTiO6", "space_group": "R3m", "property": "lattice thermal conductivity", "of": {"temperature_K": 300}, "method": {"name": "harmonic phonons by finite displacements in r²SCAN", "program": "Our DFT code for the forces and phonopy 4.13 for the interpolation, with our own scripts for the force constants and sums", "known_error": "In our tests of r²SCAN, 11 of 136 crystals with a measured structure had an imaginary mode, and in 7 crystals whose lowest mode was at 20i to 73i cm⁻¹, VASP's lay within 9 cm⁻¹ of it."}, "notes": ["The vibrations are calculated without spin–orbit coupling, which can shift them with such heavy atoms.", "The remaining notes are on the crystal's structure and ground state.", "In a wide-gap oxide of Ti, V, Nb, Ta, Mo or W, the gap in r²SCAN is typically 0 to 15% below the measured edge of absorption, by our tests."], "caution": "Some of these results are doubtful; see the notes after them.", "values": {"conductivity_W_per_m_K": null}, "structure": {"cell": {"a": 5.735, "c": 14.245}, "sites": [["Pb", "3a", 0, 0, 0], ["Pb", "3a", 0, 0, 0.4975], ["Zr", "3a", 0, 0, 0.7296], ["Ti", "3a", 0, 0, 0.2297], ["O", "9b", 0.1667, 0.8333, 0.2936], ["O", "9b", 0.1768, 0.8232, 0.7987]], "relaxed_in": "r²SCAN", "starting_structure": "a calculated one from the Materials Project"}, "ground_state": {"method": "r²SCAN", "program": "our DFT code", "energy_above_hull_meV_per_atom": 31, "magnetic_order": "none"}, "notes_on_the_results": {"notes": ["No conductivity was calculated, since the Boltzmann equation needs every phonon to be real.", "There are imaginary modes at 1 of the 4 wavevectors that were calculated. The lowest calculated mode is 19i cm⁻¹ at Γ. It has 100% of its kinetic energy on O, and moves the atoms mostly perpendicular to c. O moves furthest. So the crystal would probably distort at 0 K, unless zero-point motion prevents it. Heat can make such a structure stable, which harmonic phonons can't show.", "The remaining notes are on the crystal's structure and ground state.", "Another structure of this formula, one from the Materials Project in space group P4mm, lies 10 meV per atom below the crystal."]}, "run_times": {"this_property": ["Our DFT code, r²SCAN single point, 17 runs (10 atoms, 128 k-points): 9 to 24 s each on 4 vCPUs (AMD EPYC), summing to 5.3 min.", "Our DFT code, r²SCAN single point, 44 runs (20 atoms, 64 k-points): 10 to 19 s each on 16 vCPUs (AMD EPYC), summing to 10 min.", "Our DFT code, r²SCAN DFPT permittivity and Born charges with their ground state (10 atoms, 4×4×4 k-mesh, further k-points of its own for the field's response): 16 s on 4 vCPUs (AMD EPYC).", "phonopy, phonon spectrum and thermal properties from given force constants (10 atoms): 5 s on 4 vCPUs (AMD EPYC).", "phonopy, phonon density of states from given force constants (10 atoms): 3 s on 4 vCPUs (AMD EPYC).", "Together these used 3.1 vCPU-hours."]}}